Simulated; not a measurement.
{"material": "amorphous InGaZnO₄", "defect": "interstitial Pt", "method": "These results are calculated by density functional theory, in the hybrid HSE06 unless a key names another functional. The film is modelled by 6 periodic cells, with no surface, which were chosen from 8 for a low energy and a wide gap. First the learned potential PET-MAD-S 1.6 quenched them from the melt at about 60 K/ps, with springs to keep hot anions from pairing. r²SCAN then aged each by keeping whichever of over 100 local disturbances lowered it, and r²SCAN+rVV10 relaxed it to zero stress. Plain r²SCAN then relaxed its atoms once more. Each site is a random hollow of a cell. The film only relaxes about the defect, and isn't melted or annealed with it, so an impurity that was there during growth may be bonded otherwise. The search can move the defect by a bond or more, and to another place at each charge. Our plane-wave PAW DFT code relaxed each charge at fixed volume and spin, first in r²SCAN (500 eV) from distorted starts and from the neighbouring charges' structures, and then in HSE06 (450 eV) from the best of those, at the k-point (¼, ¼, ¼), with Γ too for the band edges. Spin–orbit coupling and zero-point motion are left out. Charged cells have Kumagai and Oba's correction, and vertical levels that of Gake et al., both in our own code, with the film's dielectric constants from perturbation theory in r²SCAN, at Γ in one to three of its cells.", "known_error": "In our tests, mostly on vacancies, H and main-group guests in oxides and nitrides, a site's thermodynamic level in HSE06 moved by 0.05 eV in VASP at the same structures (root mean square), by 0.2 in a cell four times as large, and by 0.2 with 60% more starts, which moved a mean of six sites by 0.1. Most hardly moved, and a few by 1 eV or more. Those starts moved HSE06's vertical levels by 0.4 eV, and formation energies in both HSE06 and r²SCAN by 0.2, apart from two sites in Si₃N₄. Where we compared them, HSE06's gaps of such cells lay from about 1.5 eV under measured ones (SiO₂ and AlN) to about 1 over (Nb₂O₅), so whether a level near an edge is in a real film's gap isn't settled.", "check_against_measurements": "In HSE06, eleven vertical levels in amorphous oxides were 0.9 eV from measured absorption, photoemission and detrapping energies (root mean square), which misses our bar of 0.6, though an absorption also has the attraction that these leave out. The error in a change was 1.2 eV, against 2.1 for predicting none. HSE06's thermodynamic levels in two silicate glasses failed against redox potentials in melts: under 80% of pairs were in order, and changes were worse than predicting none. A melt compensates each charge and these cells don't, and the errors follow the defect's charge, by about 1 eV for each unit.", "definitions": "A level is the Fermi level at which two relaxed charges are equal in energy, whatever barrier lies between them. A vertical level keeps the atoms of its first charge, and has no attraction between electron and hole. Each method's edges are its own highest filled and lowest empty levels of the same cell with nothing added. They can be tail states, and they and the film's own traps can lie on the miscoordinated atoms that a fast quench leaves. U is the level at which a charge gains an electron less that at which it loses one. It is given only at sites where every carrier is on or beside the defect, and the spin on the Pt changes in both steps with no bond between anions made or broken, so its mean needn't be the difference of the mean levels. A carrier counts as spread if under about half of it lies in a sphere of 15 atoms' volume. So small a cell can't hold a shallow, hydrogen-like state. A state with no unpaired electron is spin-restricted. Each method has its own state of each charge, which is the lowest that it found, except that one with a spread carrier has to be 0.7 eV lower to count, and one with a carrier trapped elsewhere 0.5 eV. Charges that weren't tried can be lower, as the film itself can trap further carriers. A bond is any contact within 0.45 Å of the covalent radii's sum that no third atom bridges at over 80°. Formation energies have the Fermi level at the method's own valence edge, and exchange atoms with fcc Pt. They leave out what the glass itself gained, where undoing the defect shows a gain. If the Pt held all the change, its formal valence would be the charge. An atom's spin or share is that in its Voronoi cell.", "charges_tried": ["+3", "+2", "+1", "0", "−1"], "charges_left_out_as_too_large_for_the_cell": ["+4"], "site": "6 of 6", "place_angstrom": [6.91, 5.71, 5.7], "the_host_cells_atoms_by_number_of_bonds_in_r2scan": {"Ga": {"4": 10, "5": 4, "6": 1}, "In": {"5": 8, "6": 7}, "O": {"3": 29, "4": 31}, "Zn": {"3": 1, "4": 10, "5": 4}}, "structure_before_relaxing_made_from_the_r2scan_host": {"lattice_angstrom": [[10.852, 0.009, 0.116], [0.005, 11.096, 0.023], [0.115, 0.02, 10.898]], "positions_angstrom": {"Ga1": [1.98, 8.16, 0.97], "Ga2": [5.51, 4.21, 3.62], "Ga3": [10.78, 1.68, 2.45], "Ga4": [3.16, 4.22, 8.77], "Ga5": [2.85, 0.72, 4.8], "Ga6": [7.01, 8.14, 6.9], "Ga7": [9.15, 3.21, 10.74], "Ga8": [-0.01, 5.17, 2.72], "Ga9": [3.76, 7.09, 9.47], "Ga10": [5.55, 5.18, 7.57], "Ga11": [4.86, 7.73, 2.02], "Ga12": [4.9, 6.99, 5.09], "Ga13": [1.64, 10.48, 9.37], "Ga14": [3.97, 1.52, 7.95], "Ga15": [0.06, 2.41, 5.04], "In16": [0.74, 5.44, 10.12], "In17": [9.33, 0.13, 10.84], "In18": [3.83, 9.48, 6.91], "In19": [6.89, 8.58, 10.39], "In20": [1.81, 6.89, 6.87], "In21": [9.7, 8.4, 8.48], "In22": [9.42, 7.43, 0.89], "In23": [0.25, 2.29, 8.01], "In24": [10.63, 9.72, 3.07], "In25": [7.03, 9.74, 2.78], "In26": [8.84, 0.07, 5.67], "In27": [7.78, 1.88, 2.81], "In28": [2.65, 11.22, 1.82], "In29": [6.36, 1.34, 10.68], "In30": [6.59, 5.05, 0.94], "O31": [7.24, 0.03, 4.24], "O32": [2.4, 2.44, 8.46], "O33": [6.36, 2.83, 1.26], "O34": [9.89, 6.07, 4.13], "O35": [5.69, 9.21, 1.35], "O36": [6.45, 10.56, 9.72], "O37": [4.61, 5.48, 9.2], "O38": [4.25, 0.77, 0.54], "O39": [7.52, 0.29, 1.38], "O40": [4.84, 8.38, 10.06], "O41": [3.23, 7.75, 5.34], "O42": [2.32, 6.85, 10.66], "O43": [8.4, 1.73, 9.76], "O44": [2.53, 4.11, 10.57], "O45": [-0.14, 0.96, 6.41], "O46": [4.26, 1.05, 6.19], "O47": [8.71, 8.5, 2.8], "O48": [10.74, 3.49, 9.83], "O49": [7.59, 7.55, 8.59], "O50": [2.96, 8.03, 8.11], "O51": [9.97, 6.67, 9.68], "O52": [7.92, 4.44, 10.33], "O53": [2.38, 10.36, 5.8], "O54": [7.41, 1.24, 6.77], "O55": [4.79, 6.08, 1.21], "O56": [9.07, 9.21, 10.45], "O57": [1.63, 5.49, 5.31], "O58": [1.62, 2.02, 1.53], "O59": [10.26, 9.62, 5.09], "O60": [10.41, 0.04, 1.59], "O61": [4.02, 0.57, 3.37], "O62": [1.85, 5.41, 2.53], "O63": [0.33, 8.14, 1.71], "O64": [2.05, 2.44, 4.96], "O65": [2.31, 9.88, 11.06], "O66": [9.35, 2.55, 1.52], "O67": [4.03, 3.65, 2.54], "O68": [5.84, 9.59, 6.77], "O69": [3.09, 8.12, 2.42], "O70": [3.36, 10.88, 8.65], "O71": [6.24, 2.58, 4.07], "O72": [5.53, 6.85, 6.8], "O73": [7.85, 7.39, 5.49], "O74": [10.42, 3.55, 6.54], "O75": [10.58, 7.14, 6.85], "O76": [5.79, 7.75, 3.66], "O77": [4.19, 3.95, 7.16], "O78": [1.3, 11.23, 3.43], "O79": [8.48, 9.68, 7.24], "O80": [10.24, 5.44, 1.14], "O81": [9.61, 1.44, 4.08], "O82": [7.25, 4.56, 7.67], "O83": [7.41, 6.98, 0.69], "O84": [0.5, 0.83, 9.68], "O85": [4.46, 5.23, 4.71], "O86": [0.61, 9.52, 8.22], "O87": [7.01, 5.08, 3.0], "O88": [1.76, 5.32, 8.25], "O89": [5.48, 2.07, 8.86], "O90": [0.21, 3.41, 3.37], "Zn91": [6.93, 10.81, 7.91], "Zn92": [4.45, 10.25, 10.31], "Zn93": [3.23, 5.01, 1.14], "Zn94": [7.74, 6.73, 3.68], "Zn95": [10.51, 5.32, 5.87], "Zn96": [1.59, 2.38, 10.54], "Zn97": [7.19, 2.69, 8.01], "Zn98": [9.67, 7.8, 5.23], "Zn99": [2.2, 3.36, 3.05], "Zn100": [2.99, 4.13, 5.66], "Zn101": [5.96, 1.13, 5.34], "Zn102": [0.63, 10.22, 6.4], "Zn103": [4.82, 1.91, 2.2], "Zn104": [8.26, 5.74, 8.96], "Zn105": [2.43, 6.71, 3.83], "Pt106": [6.91, 5.71, 5.7]}}, "gap_in_hse06_ev": 2.77, "gap_in_r2scan_ev": 1.54, "levels": [{"charges": "+3/+2", "above_valence_edge_in_hse06_ev": 0.64, "below_conduction_edge_in_hse06_ev": 2.13, "above_valence_edge_in_r2scan_ev": -0.16}, {"charges": "+2/+1", "above_valence_edge_in_hse06_ev": 2.46, "below_conduction_edge_in_hse06_ev": 0.31, "above_valence_edge_in_r2scan_ev": 1.5}, {"charges": "+1/0", "above_valence_edge_in_hse06_ev": 2.43, "below_conduction_edge_in_hse06_ev": 0.34, "above_valence_edge_in_r2scan_ev": 1.44}, {"charges": "0/−1", "above_valence_edge_in_hse06_ev": null, "below_conduction_edge_in_hse06_ev": null, "notes_on_hse06": ["Here there is no value, as a carrier is spread over the cell at charge −1."]}, {"charges": "+2/0", "above_valence_edge_in_hse06_ev": 2.44, "below_conduction_edge_in_hse06_ev": 0.33, "above_valence_edge_in_r2scan_ev": 1.47}], "vertical_levels": [{"from_charge": "+3", "to_charge": "+2", "above_valence_edge_in_hse06_ev": 1.91, "below_conduction_edge_in_hse06_ev": 0.86}, {"from_charge": "+2", "to_charge": "+3", "above_valence_edge_in_hse06_ev": -0.54, "below_conduction_edge_in_hse06_ev": 3.31, "notes_on_hse06": ["Here it lies within the valence band."]}, {"from_charge": "+1", "to_charge": "+2", "above_valence_edge_in_hse06_ev": 0.86, "below_conduction_edge_in_hse06_ev": 1.91}, {"from_charge": "0", "to_charge": "+1", "above_valence_edge_in_hse06_ev": 0.95, "below_conduction_edge_in_hse06_ev": 1.82}], "u_by_charge_in_hse06_ev": {"+2": 1.82, "+1": -0.03}, "states_in_hse06": [{"charge": "+3", "unpaired_electrons": 1, "carriers": "on or beside the defect", "lowest_of_the_charges_tried_at_fermi_levels": "below 0.64 eV", "formation_energy_in_r2scan_ev": -0.63, "correction_included_in_hse06_ev": 2.01, "bonds_of_the_added_Pt": "O at 1.85, O at 1.99, O at 2.05, O at 2.10 Å", "atoms_with_most_spin": [{"atom": "Pt106", "spin": 0.59}, {"atom": "O81", "spin": 0.28, "from_the_added_atom_angstrom": 1.9, "bonds": "Pt at 1.85, Ga at 2.07, In at 2.16 Å"}, {"atom": "O82", "spin": 0.13, "from_the_added_atom_angstrom": 2.0, "bonds": "Ga at 1.87, Zn at 1.98, Pt at 1.99 Å"}], "unpaired_electrons_tried_in_either_method": [1, 3], "starts": {"HSE06": 1, "r²SCAN": 25}, "largest_force_ev_per_angstrom": 0.017, "relaxed_positions_of_atoms_that_moved_over_0.15_angstrom": {"Ga1": [1.91, 8.27, 0.84], "Ga3": [10.92, 1.68, 2.2], "Ga5": [3.07, 0.94, 4.95], "Ga9": [3.88, 7.09, 9.58], "Ga11": [4.79, 7.95, 1.85], "Ga13": [1.61, 10.49, 9.18], "Ga15": [0.05, 2.26, 4.87], "In19": [6.96, 8.68, 10.54], "In20": [1.74, 6.98, 7.09], "In24": [10.39, 9.79, 2.98], "In25": [6.98, 9.29, 3.4], "In28": [2.84, 10.92, 1.75], "In29": [6.42, 1.18, 10.75], "O35": [6.09, 9.2, 1.56], "O36": [6.34, 10.47, 9.66], "O39": [7.68, 0.32, 1.23], "O40": [4.83, 8.33, 10.48], "O41": [3.09, 7.73, 5.46], "O46": [4.39, 1.13, 6.24], "O50": [3.16, 8.01, 8.16], "O51": [10.14, 6.79, 9.76], "O52": [7.77, 4.33, 10.26], "O53": [2.44, 10.45, 5.56], "O54": [7.4, 1.07, 6.88], "O57": [1.57, 5.45, 5.58], "O58": [1.84, 1.78, 1.49], "O60": [10.7, -0.04, 1.4], "O61": [3.84, 0.75, 3.31], "O62": [1.84, 5.54, 2.62], "O65": [2.27, 9.9, 10.79], "O68": [5.77, 9.44, 6.67], "O69": [3.13, 8.81, 2.12], "O70": [3.34, 10.92, 8.48], "O71": [6.4, 2.97, 4.61], "O72": [5.72, 6.65, 6.66], "O73": [7.75, 7.8, 5.16], "O74": [10.05, 3.52, 6.42], "O76": [5.42, 7.87, 3.69], "O77": [4.18, 3.84, 7.27], "O78": [0.12, 11.87, 3.73], "O81": [8.92, 2.4, 4.39], "O82": [7.23, 4.22, 7.29], "O83": [7.55, 6.83, 0.41], "O84": [0.45, 0.81, 9.54], "O85": [4.27, 5.28, 4.73], "O86": [0.7, 9.44, 7.98], "O89": [5.47, 2.07, 9.02], "O90": [0.3, 3.38, 3.25], "Zn91": [6.83, 10.61, 7.87], "Zn92": [4.37, 10.2, 10.08], "Zn93": [3.17, 5.17, 1.21], "Zn94": [7.97, 6.43, 3.78], "Zn96": [1.77, 2.26, 10.5], "Zn97": [7.23, 2.49, 8.26], "Zn100": [2.94, 4.13, 5.83], "Zn101": [6.09, 1.17, 5.4], "Zn102": [0.7, 10.3, 6.22], "Zn103": [4.57, 2.0, 1.92], "Zn104": [8.31, 6.0, 9.5], "Zn105": [2.36, 6.5, 4.13], "Pt106": [8.09, 3.46, 5.66]}}, {"charge": "+2", "unpaired_electrons": 0, "carriers": "on or beside the defect", "lowest_of_the_charges_tried_at_fermi_levels": "above 0.64 eV and below 2.44 eV", "formation_energy_in_r2scan_ev": -0.79, "correction_included_in_hse06_ev": 1.15, "bonds_of_the_added_Pt": "O at 2.04, O at 2.07, O at 2.10, O at 2.15, Zn at 2.60 Å", "other_minima": [{"uncorrected_energy_over_this_in_hse06_ev": 0.13, "unpaired_electrons": 0}, {"uncorrected_energy_over_this_in_hse06_ev": 0.35, "unpaired_electrons": 0}], "unpaired_electrons_tried_in_either_method": [0, 2], "starts": {"HSE06": 3, "r²SCAN": 20}, "largest_force_ev_per_angstrom": 0.028, "relaxed_positions_of_atoms_that_moved_over_0.15_angstrom": {"Ga8": [-0.11, 5.1, 2.83], "Ga14": [3.99, 1.69, 7.97], "In18": [3.9, 9.78, 6.97], "In20": [1.97, 7.08, 6.77], "In23": [-0.39, 2.04, 8.21], "O32": [2.44, 2.48, 8.62], "O34": [9.73, 5.89, 4.32], "O35": [5.81, 9.12, 1.35], "O37": [4.52, 5.52, 9.05], "O41": [3.2, 7.72, 5.16], "O42": [2.29, 6.98, 10.56], "O43": [8.64, 1.73, 9.61], "O44": [2.46, 4.26, 10.6], "O50": [3.1, 8.16, 8.03], "O51": [10.06, 6.77, 9.78], "O52": [7.8, 4.3, 10.2], "O73": [7.88, 7.01, 5.6], "O74": [9.96, 3.55, 6.5], "O75": [10.74, 7.26, 6.96], "O82": [7.27, 4.55, 7.38], "O83": [7.5, 6.83, 0.42], "O85": [4.59, 5.15, 4.87], "O88": [1.64, 5.39, 8.19], "Zn95": [11.04, 5.15, 6.88], "Zn98": [9.76, 7.65, 5.33], "Zn104": [8.26, 5.95, 9.42], "Pt106": [8.62, 5.15, 5.93]}}, {"charge": "+1", "unpaired_electrons": 1, "carriers": "on or beside the defect", "formation_energy_in_r2scan_ev": 0.71, "correction_included_in_hse06_ev": 0.43, "bonds_of_the_added_Pt": "O at 2.06, O at 2.17, O at 2.27, Zn at 2.58 Å", "atoms_with_most_spin": [{"atom": "Pt106", "spin": 0.73}, {"atom": "O73", "spin": 0.16, "from_the_added_atom_angstrom": 2.3, "bonds": "Ga at 1.84, Zn at 1.93, Zn at 2.02, Pt at 2.27 Å"}], "unpaired_electrons_tried_in_either_method": [1, 3], "starts": {"HSE06": 2, "r²SCAN": 18}, "largest_force_ev_per_angstrom": 0.022, "relaxed_positions_of_atoms_that_moved_over_0.15_angstrom": {"Ga8": [-0.14, 5.09, 2.78], "Ga10": [5.39, 5.13, 7.24], "Ga14": [3.98, 1.69, 7.93], "In18": [3.92, 9.73, 7.02], "In20": [1.96, 6.99, 6.79], "In23": [0.2, 2.11, 8.1], "O34": [9.64, 5.93, 4.18], "O37": [4.5, 5.5, 8.92], "O41": [3.18, 7.64, 5.16], "O50": [3.08, 8.12, 8.02], "O52": [7.8, 4.29, 10.14], "O67": [4.03, 3.74, 2.68], "O74": [10.49, 3.38, 6.68], "O75": [10.73, 7.23, 6.89], "O77": [4.07, 3.71, 7.19], "O82": [7.12, 4.5, 7.25], "O83": [7.49, 6.8, 0.38], "O85": [4.73, 5.11, 5.08], "O88": [1.63, 5.35, 8.17], "Zn94": [7.67, 6.8, 3.55], "Zn95": [10.78, 5.24, 6.59], "Zn98": [9.75, 7.66, 5.26], "Zn104": [8.24, 5.95, 9.37], "Pt106": [8.35, 5.15, 5.74]}}, {"charge": "0", "unpaired_electrons": 0, "carriers": "on or beside the defect", "lowest_of_the_charges_tried_at_fermi_levels": "above 2.44 eV", "formation_energy_in_r2scan_ev": 2.15, "bonds_of_the_added_Pt": "O at 1.99, O at 2.04, Zn at 2.53, Zn at 2.53 Å", "unpaired_electrons_tried_in_either_method": [0, 2], "starts": {"HSE06": 2, "r²SCAN": 19}, "largest_force_ev_per_angstrom": 0.031, "relaxed_positions_of_atoms_that_moved_over_0.15_angstrom": {"Ga10": [5.42, 5.06, 7.55], "O74": [10.59, 3.52, 6.55], "O75": [10.66, 7.3, 6.85], "O77": [4.04, 3.88, 7.17], "O78": [1.41, 11.08, 3.43], "O82": [7.03, 4.18, 7.55], "Zn95": [10.37, 5.33, 5.94], "Zn97": [7.22, 2.42, 8.11], "Zn104": [8.41, 5.83, 8.89], "Pt106": [7.9, 5.58, 6.43]}}, {"charge": "−1", "unpaired_electrons": 1, "carriers": "some spread over the cell", "bonds_of_the_added_Pt": "O at 2.00, O at 2.04, Zn at 2.53, Zn at 2.53 Å", "atoms_with_most_spin": [{"atom": "Pt106", "spin": 0.04}], "unpaired_electrons_tried_in_either_method": [1], "starts": {"HSE06": 3, "r²SCAN": 19}, "largest_force_ev_per_angstrom": 0.016, "relaxed_positions_of_atoms_that_moved_over_0.15_angstrom": {"Ga10": [5.43, 5.06, 7.55], "O74": [10.6, 3.52, 6.55], "O75": [10.65, 7.29, 6.85], "O77": [4.04, 3.9, 7.16], "O78": [1.41, 11.1, 3.44], "O82": [7.03, 4.17, 7.54], "Zn94": [7.79, 6.78, 3.54], "Zn95": [10.37, 5.32, 5.93], "Zn97": [7.22, 2.42, 8.12], "Zn98": [9.8, 7.81, 5.16], "Zn104": [8.42, 5.82, 8.88], "Pt106": [7.9, 5.57, 6.42]}}]}